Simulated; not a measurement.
{"formula": "Ti4Fe8GeSi3", "space_group": "R-3m", "property": "orbital make-up of the electronic states", "method": {"name": "r²SCAN, with Löwdin's projections of the states", "program": "our DFT code", "known_error": "In our tests on 61 crystals, our DFT code and VASP agreed within 0.05 eV on a centre and 1 point on a share nine times in ten, but another choice of orbitals often changes a share by 10 to 60% of itself, and typically moves a centre by 0.1 eV, or by 0.3 for an early metal's d and 0.7 for a metal's p."}, "notes": ["Our DFT code projects the states on free atoms' orbitals, made orthogonal by Löwdin's method, and our own script averages over energy, so counts and shares are approximate.", "A shell's centre is the mean energy of the middle 80% of its filled states, over all its element's atoms, and its marks are the means around their 10% and 90% points. Its count includes its share of the bonds, so a formally empty shell has one too.", "Energies are from the valence-band top, and states are counted down to −12 eV, or −17 for Ti 3d, Ge 4s, Ge 4p and Si 3p. A shell may have gaps between its marks, so its centre is a mean and needn't be a level. Weight in a distant band can pull a mark far out, and the centre too.", "The shares of the highest filled and the lowest empty state are means over any states that are degenerate with them. Those within 0.3 eV can differ, since a flatter band nearby can outweigh that state.", "The rest of the states lies in shells that aren't named, such as most elements' outer s, or in no orbital, as between the atoms. Most metals' empty p shells aren't projected on, so their neighbours' counts and shares take in part of that weight.", "The remaining notes are on the crystal's structure and ground state.", "r²SCAN puts the magnetic metals Cr, Fe and Co too low in energy beside many of their compounds, so one that has been made can seem unstable, most of all where that element is among its competing phases.", "In an intermetallic compound, boride, carbide or silicide of a transition metal, the gap in r²SCAN can be too wide as well as too narrow."], "values": {"filled_shells": {"Ti 3d": {"electrons_per_atom": 3.0, "centre_eV": -2.62, "lower_mark_eV": -5.6, "upper_mark_eV": -1.3}, "Fe 3d": {"electrons_per_atom": 7.1, "centre_eV": -1.85, "lower_mark_eV": -4.0, "upper_mark_eV": -0.8}, "Ge 4s": {"electrons_per_atom": 1.3, "centre_eV": -10.24, "lower_mark_eV": -11.3, "upper_mark_eV": -6.4}, "Ge 4p": {"electrons_per_atom": 3.2, "centre_eV": -4.55, "lower_mark_eV": -6.2, "upper_mark_eV": -2.2}, "Si 3p": {"electrons_per_atom": 3.1, "centre_eV": -4.46, "lower_mark_eV": -6.1, "upper_mark_eV": -2.1}}, "shares_within_0.3_eV_of_the_valence_band_top_percent": {"Fe 3d": 73, "Ti 3d": 17, "Si 3p": 1, "the rest": 8}, "shares_within_0.3_eV_of_the_conduction_band_bottom_percent": {"Fe 3d": 88, "Ti 3d": 7, "Si 3p": 3, "Ge 4p": 1, "the rest": 1}, "shares_of_the_highest_filled_state_percent": {"Fe 3d": 63, "Ti 3d": 26, "the rest": 11}, "shares_of_the_lowest_empty_state_percent": {"Fe 3d": 100}}, "structure": {"cell": {"a": 4.007, "c": 39.273}, "sites": [["Ti", "6c", 0, 0, 0.1253], ["Ti", "6c", 0, 0, 0.3756], ["Fe", "6c", 0, 0, 0.0636], ["Fe", "6c", 0, 0, 0.1874], ["Fe", "6c", 0, 0, 0.3116], ["Fe", "6c", 0, 0, 0.4378], ["Ge", "3a", 0, 0, 0], ["Si", "3b", 0, 0, 0.5], ["Si", "6c", 0, 0, 0.2495]], "relaxed_in": "r²SCAN", "starting_structure": "a guess, made by putting other elements into another crystal's structure, and relaxing or resizing it with learned potentials"}, "ground_state": {"method": "r²SCAN", "program": "our DFT code", "energy_above_hull_meV_per_atom": 25, "magnetic_order": "none"}, "run_times": {"this_property": ["Our DFT code, r²SCAN single point with density of states (16 atoms, 9×9×9 k-mesh, 16×16×16 k-mesh for the density of states): 61 s on 16 vCPUs (AMD EPYC)."]}}